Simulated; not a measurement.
{"material": "C2/c Cu₆Sn₅(001) on Fm-3m Th(100)", "family": "joints between two conductors", "design": {"substrate": "Th", "film": "Cu6Sn5", "fit": 1}, "method": "One abrupt interface between two stoichiometric slabs in vacuum, at 0 K, with the film strained to the substrate. Indices are on the axes of each space group's standard setting. Each crystal was relaxed beforehand in r²SCAN+rVV10 in VASP. The learned potential PET-MAD ranked its faces and endings, and with D3 chose the arrangement, and but for magnetic metals and some other magnets set the film's thinning and inner displacements and each slab's far face, which DFT holds as they are. r²SCAN+rVV10 in our DFT code (PAW, 480 eV, dipole correction) relaxed up to 6 Å on each side of the interface, and the same atoms of each slab alone, for up to three pairs of endings. The values are those of the pair with the highest work of separation less the cost of its two cuts, which is the potential's less what the bare slabs gain in DFT.", "check_against_measurements": {"summary": "The works were compared with published values for 30 pairs. The 6 pairs of solid elements, whose values rest on estimated surface energies, were 0.27 J/m² off (root mean square), but the 24 of a metal on a carbide, nitride or boride, mostly measured as liquid drops and then raised by 28% (the median by which the solid metals' calculated surface energies exceed their liquids' measured surface tensions), were 1.3 J/m² too high on average, and their differences hardly beat predicting none (1.15 against 1.26 J/m²). The work functions of 41 faces, nearly all of elements, were 0.31 eV off, and 0.11 eV too low on average. Works between other compounds, and the distance, are unchecked. About a fifth of the library was added after this comparison: most of its magnets, ordered alloys and semimetals, every crystal of over 24 atoms, and those with Pr, Nd or a noble gas.", "properties": {"work of separation": {"bar": "missed, with an error in a change of 1.18 J/m², against a bar of 0.45 and 1.44 for predicting no change", "least_change_taken_as_resolved": "1.45 J/m²"}, "contact potential": {"bar": "missed, with an error in a change of 0.41 eV, against a bar of 0.30 and 0.82 for predicting no change", "least_change_taken_as_resolved": "0.45 eV"}}}, "warnings": ["Nothing tests how far the two crystals would react in time, or whether this interface could be grown. Other faces, endings or oxygen contents can give very different values."], "caution": "Some of these results are doubtful; see the notes after them.", "substrate": {"formula": "Th", "space_group": "Fm-3m", "lattice_lengths_A": [5.022, 5.022, 5.022], "face": "(100)", "cells_in_the_ending": 1, "outer_planes_before_relaxing": "Th, Th at 2.5 Å", "bare_work_function_eV": 3.52}, "film": {"formula": "Cu6Sn5", "space_group": "C2/c", "lattice_lengths_A": [10.944, 7.237, 9.824], "face": "(001)", "cells_in_the_ending": 1, "outer_planes_before_relaxing": "Cu, Sn at 0.3 Å, Cu at 0.9 Å, CuSn at 1.4 Å", "on_the_relaxed_bare_face": "each element's outermost atom lies at a depth of 0.0 Å for Sn and 0.0 Å for Cu", "note": "The lattice lengths are the unstrained crystal's, and the bare levels the strained film's.", "bare_work_function_eV": 4.43}, "fit": "2 cells of Cu₆Sn₅(001) on 6 of Th(100), with [010] along [011], in 75.7 Å² and 96 atoms; the film is strained by −1.9% and −2.7% in the plane and +2.3% along its normal", "values": {"work_of_separation_J_per_m2": 2.63, "shortest_distance_across_A": 2.89, "contact_potential_eV": 0.9}, "standard_errors": {}, "definitions": {"work_of_separation_J_per_m2": "The energy to part the interface into two relaxed slabs, with the film still strained.", "shortest_distance_across_A": "The shortest distance between an atom of the substrate and one of the film.", "contact_potential_eV": "The film's work function less the substrate's, on the bare faces that join."}, "search": ["the learned potential PET-MAD, with D3's dispersion, relaxed 30 placings of 3 pairs of endings, and has a work of separation of 2.77 J/m² for this one", "Cu₆Sn₅ ends, before relaxing and in one cell of its face, in Cu, Sn at 0.3 Å, Cu at 0.9 Å, CuSn at 1.4 Å"], "other_endings": ["in the same DFT with Cu₆Sn₅ ending in Cu, CuSn at 0.9 Å, Sn at 1.3 Å, Cu at 2.1 Å, which ranks 0.35 J/m² behind: contact potential +0.92 eV and work of separation 2.34 J/m², with a bare work function of 4.44 eV for Cu₆Sn₅ and Cu–Th nearest across (its joined cell's furthest atom, of Cu, moved 2.10 Å; less sure, for a rearranged joined cell and a rearranged bare slab)", "in the same DFT with Cu₆Sn₅ ending in CuSn, Sn at 0.6 Å, Cu at 1.3 Å, Sn at 1.7 Å, which ranks 0.44 J/m² behind: contact potential +1.00 eV and work of separation 2.19 J/m², with a bare work function of 4.52 eV for Cu₆Sn₅ and Cu–Th nearest across (its joined cell's furthest atom, of Th, moved 0.79 Å)"], "bonding": "shortest distance across 2.89 Å (Cu–Th, the film's atom first); contacts within 1.17 times their covalent radii and 0.7 Å of both atoms' shortest: Cu–Th 25.1 per nm² at 2.89–3.60 Å, Sn–Th 11.9 per nm² at 3.14–3.58 Å", "structure": {"cell_A": [[7.102, 0.0, 0.0], [0.0, 10.653, 0.0], [0.0, 0.0, 38.4]], "symbols": "Th Th Th Th Th Th Th Th Th Th Th Th Th Th Th Th Th Th Th Th Th Th Th Th Th Th Th Th Th Th Sn Cu Sn Cu Sn Cu Cu Sn Cu Sn Cu Sn Cu Sn Cu Sn Cu Cu Sn Cu Sn Cu Sn Cu Sn Cu Sn Cu Cu Sn Cu Sn Cu Sn Cu Sn Cu Sn Cu Cu Sn Cu Sn Cu Sn Cu Sn Cu Sn Cu Cu Sn Cu Sn Cu Sn Cu Sn Cu Sn Cu Cu Sn Cu Sn Cu", "substrate_atoms": 30, "positions_from_the_learned_potential_A": [[0.0, 0.01, 6.58], [1.78, 1.78, 8.9], [0.0, 0.0, 11.25], [1.82, 1.74, 13.74], [7.01, 0.55, 16.62], [0.0, 3.56, 6.58], [1.78, 5.33, 8.9], [-0.0, 3.55, 11.25], [1.73, 5.36, 13.58], [0.41, 3.92, 16.46], [0.0, 7.11, 6.58], [1.78, 8.88, 8.9], [-0.0, 7.1, 11.25], [1.41, 8.89, 13.93], [6.45, 7.29, 16.43], [3.55, 0.01, 6.58], [5.33, 1.78, 8.9], [3.55, -0.0, 11.25], [5.55, 1.71, 13.62], [3.57, 10.58, 16.13], [3.55, 3.56, 6.58], [5.33, 5.33, 8.9], [3.55, 3.55, 11.25], [5.45, 5.39, 13.6], [3.84, 3.58, 15.67], [3.55, 7.11, 6.58], [5.33, 8.88, 8.9], [3.55, 7.1, 11.25], [5.05, 8.85, 13.69], [3.06, 6.61, 16.25], [5.21, 3.11, 31.82], [6.46, 7.34, 31.33], [0.44, 0.89, 31.38], [6.38, 5.05, 30.47], [5.37, 9.48, 30.35], [6.65, 2.8, 29.51], [5.28, 6.99, 29.08], [4.32, 1.61, 29.13], [6.64, 0.48, 28.64], [1.78, 9.85, 28.03], [6.43, 8.83, 27.74], [0.48, 2.47, 26.94], [6.44, 6.61, 26.66], [5.29, 0.13, 26.36], [6.42, 4.4, 25.59], [0.43, 8.69, 25.26], [6.27, 2.08, 24.65], [4.05, 0.93, 24.18], [1.48, 0.93, 24.18], [6.26, 10.42, 23.71], [3.97, 9.15, 23.11], [6.44, 8.11, 22.84], [5.29, 1.77, 22.06], [6.45, 5.84, 21.81], [0.46, 10.03, 21.45], [6.4, 3.71, 20.64], [5.37, 7.76, 20.44], [6.58, 1.33, 19.83], [1.6, 0.29, 19.27], [4.22, 0.26, 19.37], [6.46, 9.61, 18.95], [5.11, 2.96, 18.43], [4.34, 8.45, 18.19], [1.66, 8.43, 31.82], [2.91, 2.02, 31.33], [3.99, 6.22, 31.38], [2.83, 10.38, 30.47], [1.82, 4.15, 30.35], [3.1, 8.13, 29.51], [1.73, 1.66, 29.08], [0.77, 6.94, 29.13], [3.09, 5.81, 28.64], [5.33, 4.52, 28.03], [2.88, 3.5, 27.74], [4.03, 7.8, 26.94], [2.88, 1.29, 26.66], [1.74, 5.45, 26.36], [2.87, 9.72, 25.59], [3.98, 3.36, 25.26], [2.72, 7.41, 24.65], [0.5, 6.25, 24.18], [5.03, 6.26, 24.18], [2.71, 5.1, 23.71], [0.44, 3.81, 23.11], [2.89, 2.82, 22.74], [1.77, 7.03, 21.97], [2.84, 0.6, 21.71], [3.99, 4.77, 21.21], [2.89, 9.0, 20.67], [1.72, 2.73, 20.28], [3.0, 6.73, 19.6], [5.02, 5.68, 18.5], [0.56, 5.72, 19.23], [2.84, 4.43, 18.59], [1.65, 8.64, 18.16], [2.48, 2.06, 17.78]], "relaxed_positions_A": [[0.0, 0.01, 6.58], [1.78, 1.78, 8.9], [0.0, 0.0, 11.25], [1.81, 1.79, 13.67], [7.01, 0.39, 16.75], [0.0, 3.56, 6.58], [1.78, 5.33, 8.9], [0.0, 3.55, 11.25], [1.72, 5.34, 13.66], [0.42, 3.87, 16.45], [0.0, 7.11, 6.58], [1.78, 8.88, 8.9], [0.0, 7.1, 11.25], [1.62, 8.93, 13.73], [6.8, 7.3, 16.35], [3.55, 0.01, 6.58], [5.33, 1.78, 8.9], [3.55, 0.0, 11.25], [5.51, 1.78, 13.7], [3.49, 10.55, 16.18], [3.55, 3.56, 6.58], [5.33, 5.33, 8.9], [3.55, 3.55, 11.25], [5.35, 5.33, 13.63], [3.86, 3.56, 15.9], [3.55, 7.11, 6.58], [5.33, 8.88, 8.9], [3.55, 7.1, 11.25], [5.24, 8.9, 13.69], [3.3, 6.81, 16.13], [5.37, 3.01, 31.97], [6.62, 7.24, 31.49], [0.6, 0.79, 31.53], [6.54, 4.96, 30.63], [5.53, 9.38, 30.51], [6.82, 2.71, 29.67], [5.44, 6.89, 29.23], [4.48, 1.51, 29.29], [6.8, 0.38, 28.8], [1.94, 9.75, 28.19], [6.6, 8.73, 27.9], [0.64, 2.37, 27.09], [6.6, 6.52, 26.82], [5.46, 0.03, 26.52], [6.58, 4.3, 25.74], [0.59, 8.59, 25.42], [6.43, 1.98, 24.81], [4.22, 0.83, 24.33], [1.65, 0.83, 24.34], [6.43, 10.33, 23.87], [4.15, 9.06, 23.24], [6.6, 8.01, 22.97], [5.43, 1.61, 22.21], [6.61, 5.77, 21.94], [0.66, 9.93, 21.62], [6.56, 3.58, 20.9], [5.51, 7.62, 20.51], [6.72, 1.25, 19.96], [1.76, 0.19, 19.4], [4.38, 0.2, 19.35], [6.69, 9.49, 19.18], [5.31, 3.02, 18.63], [4.6, 8.4, 18.19], [1.82, 8.33, 31.97], [3.07, 1.92, 31.49], [4.16, 6.12, 31.53], [2.99, 10.28, 30.63], [1.98, 4.05, 30.51], [3.26, 8.03, 29.67], [1.89, 1.56, 29.23], [0.93, 6.84, 29.29], [3.25, 5.71, 28.8], [5.49, 4.42, 28.19], [3.05, 3.4, 27.9], [4.19, 7.7, 27.09], [3.05, 1.19, 26.82], [1.91, 5.35, 26.52], [3.03, 9.62, 25.74], [4.14, 3.26, 25.42], [2.88, 7.31, 24.81], [0.66, 6.15, 24.33], [5.2, 6.16, 24.34], [2.88, 5.0, 23.87], [0.61, 3.71, 23.3], [3.05, 2.72, 22.89], [1.92, 6.94, 22.13], [3.03, 0.51, 21.79], [4.18, 4.68, 21.37], [3.08, 8.9, 20.8], [1.86, 2.64, 20.42], [3.16, 6.61, 19.72], [5.09, 5.74, 18.26], [0.63, 5.58, 19.33], [2.96, 4.36, 18.69], [1.87, 8.52, 18.35], [2.44, 2.02, 17.89]], "largest_force_eV_per_A": 0.063}, "notes_on_the_results": {"warnings": ["The joined cell has rearranged, moving an atom of Cu in Cu₆Sn₅ by 2.3 Å, and another search could end elsewhere."]}, "run_times": ["structure search with the learned potential PET-MAD and D3 (96 atoms): 239 s on 16 vCPUs (AMD EPYC).", "r²SCAN+rVV10 relaxation of a slab in our DFT code, 4 runs (30 to 96 atoms): 216 to 3,705 s each on 16 vCPUs (AMD EPYC, Intel Xeon).", "r²SCAN+rVV10 single point of a slab in our DFT code, 3 runs (30 to 96 atoms): 201 to 3,913 s each on 16 vCPUs (AMD EPYC, Intel Xeon).", "r²SCAN+rVV10 relaxation of a slab in our DFT code, 4 runs (66 to 96 atoms): 77 to 728 s each on 16 vCPUs (AMD EPYC, Intel Xeon).", "r²SCAN+rVV10 single point of a slab in our DFT code, 4 runs (66 to 96 atoms): 134 to 422 s each on 16 vCPUs (AMD EPYC, Intel Xeon)."]}